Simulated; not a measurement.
{"formula": "BaGdAgSe3", "space_group": "Cmcm", "property": "relaxed structure and formation energy", "method": {"name": "r²SCAN+rVV10", "program": "dft"}, "notes": ["A learned potential took the relaxation's first steps, and DFT finished it. No distortion of lower symmetry was looked for, except any that an order of spins or orbitals brings, so the crystal may be unstable against one.", "The hull is built from a list of measured and predicted phases of these elements, in the same method. Most of those were relaxed by a learned potential and then loosely by DFT, which in a few left the potential's cell as it was.", "In our tests the cohesive energies of 22 transition metals missed by 0.4 eV per atom on average, and a compound carries its elements' errors in proportion.", "A label such as Se1 counts that element's sites, in the structure's order.", "Our list of phases has no other structure of this formula, so none was compared.", "Its gap is called direct or indirect in the zone of the magnetic cell, which is twice as large as the crystal's primitive cell and folds its bands.", "The gap in r²SCAN+rVV10 is typically 20 to 30% too narrow, by our tests.", "r²SCAN+rVV10 can choose the wrong magnetic order, or give one to a crystal that really has none."], "structure": {"cell": {"a": 4.273, "b": 14.118, "c": 10.734}, "sites": [["Ag", "4c", 0, 0.4691, 0.25], ["Ba", "4c", 0, 0.7501, 0.25], ["Gd", "4a", 0, 0, 0], ["Se", "4c", 0, 0.0793, 0.25], ["Se", "8f", 0, 0.3623, 0.0514]], "relaxed_in": "r²SCAN+rVV10", "before_relaxation": {"source": "a calculated one, made by putting other elements into a structure from the Materials Project or the Crystallography Open Database and relaxing it with the learned potential PET-OMat", "space_group": "Cmcm", "cell": {"a": 4.308, "b": 14.366, "c": 10.862}, "sites": [["Ag", "4c", 0, 0.4702, 0.25], ["Ba", "4c", 0, 0.751, 0.25], ["Gd", "4a", 0, 0, 0], ["Se", "4c", 0, 0.0793, 0.25], ["Se", "8f", 0, 0.364, 0.0523]]}}, "values": {"formation_energy_eV_per_atom": -1.803, "energy_above_hull_meV_per_atom": 0, "cohesive_energy_eV_per_atom": 4.77, "band_gap_eV": 1.66, "gap_is_direct": false, "least_direct_gap_eV": 1.94, "density_g_per_cm3": 6.56, "volume_Å3_per_atom": 26.98, "magnetic_order": "antiferromagnetic", "kind_of_order_is_decided_in_this_method": true, "net_moment_μB_per_formula_unit": 0.0, "dimensions_of_bonding": 3, "is_polar": false, "nearest_neighbours_Å": {"Ag–Se": 2.61, "Gd–Se": 2.91, "Ba–Se": 3.22}, "neighbours": {"Ag": "4 Se (2 at 2.61 and 2 at 2.64 Å) and 4 Gd at 3.46 Å [AgSe₄ tetrahedron]", "Ba": "8 Se (2 at 3.22, 4 at 3.41 and 2 at 3.60 Å)", "Gd": "6 Se (2 at 2.91 and 4 at 2.94 Å) and 4 Ag at 3.46 Å [GdSe₆ octahedron, angles 85 to 95°]", "Se1": "2 Ag at 2.64 Å (108° apart), 2 Gd at 2.91 Å and 2 Ba at 3.22 Å", "Se2": "1 Ag at 2.61 Å, 2 Gd at 2.94 Å and 3 Ba (2 at 3.41 and 1 at 3.60 Å)"}, "shortest_distances_of_other_pairs_Å": {"Ag–Ba": 3.76}, "lowest_mixture_of_other_formulas": [{"formula": "BaGd2Se4", "space_group": "Pnma", "share_of_atoms": 0.467, "formation_energy_eV_per_atom": -2.283, "structure_is_from": "the Materials Project"}, {"formula": "Ba2GdAg5Se6", "space_group": "C2/m", "share_of_atoms": 0.467, "formation_energy_eV_per_atom": -1.176, "structure_is_by_analogy": true}, {"formula": "BaSe", "space_group": "Fm-3m", "share_of_atoms": 0.067, "formation_energy_eV_per_atom": -2.395, "structure_is_from": "the Materials Project"}], "energy_above_that_mixture_meV_per_atom": -29}, "notes_on_the_results": {"notes": ["The lowest orders that were compared lie within 1 meV per magnetic atom of each other, so in this method the crystal would order only below about 10 K, if at all, unless other pairs of spins couple more strongly.", "Through its 4 Se, Ag shares edges with 3 Ba and 4 Gd, and corners with 2 Ag (Ag–Se–Ag 108°) and 4 Ba. Through its 8 Se, Ba shares faces with 2 Ba, edges with 3 Ag, 4 Ba and 6 Gd, and corners with 4 Ag and 4 Gd. Through its 6 Se, Gd shares edges with 4 Ag, 6 Ba and 2 Gd, and corners with 4 Ba and 2 Gd (Gd–Se–Gd 135°).", "The formation energy is relative to fcc Ag, bcc Ba, ferromagnetic hcp Gd and trigonal Se.", "The relaxed crystal is itself among the listed phases, one built by analogy with a form of BaYAgSe₃."], "on_the_method": {"known_error": "On compounds with a large volume per atom in our tests, it missed measured formation enthalpies by 0.06 eV per atom and volumes by 1.7% on average. Its competing phases and elements may have used any of our builds. Put on one zero, their energies agreed within 0.13 meV per atom in nine of ten, but about one magnetic run in fifty ended in another state."}}, "run_times": {"relaxation_and_ground_state": ["r²SCAN+rVV10 single point, 3 runs (12 atoms, 48 k-points, spin-polarised): from 22 s to 40 s (light settings) on 4 vCPUs, summing to 99 s.", "r²SCAN+rVV10 single point, 10 runs (spin-polarised): from 8 s (12 atoms, 48 k-points, light settings) to 55 s (24 atoms, 72 k-points) on 16 vCPUs, summing to 3.2 min.", "r²SCAN+rVV10 relaxation (12 atoms, 48 k-points, spin-polarised, 5 steps): 14 s on 16 vCPUs (AMD EPYC).", "r²SCAN+rVV10 single point with band energies, 2 runs (24 atoms, 72 k-points, spin-polarised): 59 s (bands at 29 k-points) and 3.6 min (bands at 68 k-points) on 16 vCPUs.", "Together these used 2.3 vCPU-hours."]}}